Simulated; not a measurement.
{"formula": "K2PdF6", "space_group": "P-3m1", "property": "orbital make-up of the electronic states", "method": {"name": "r²SCAN, with Löwdin's projections of the states", "program": "our DFT code", "known_error": "In our tests on 61 crystals, our DFT code and VASP agreed within 0.05 eV on a centre and 1 point on a share nine times in ten, but another choice of orbitals often changes a share by 10 to 60% of itself, and typically moves a centre by 0.1 eV, or by 0.3 for an early metal's d and 0.7 for a metal's p."}, "notes": ["Our DFT code projects the states on free atoms' orbitals, made orthogonal by Löwdin's method, and our own script averages over energy, so counts and shares are approximate.", "A shell's centre is the mean energy of the middle 80% of its filled states, over all its element's atoms, and its marks are the means around their 10% and 90% points. Its count includes its share of the bonds, so a formally empty shell has one too.", "What a shell has below the lowest energy that is counted, as in the 2s bands of N, O and F, is left out, so its count can be short.", "Energies are from the valence-band top, and states are counted down to −12 eV, or −17 for K 3p. A shell may have gaps between its marks, so its centre is a mean and needn't be a level. Weight in a distant band can pull a mark far out, and the centre too.", "The shares of the highest filled and the lowest empty state are means over any states that are degenerate with them. Those within 0.3 eV can differ, since a flatter band nearby can outweigh that state.", "The rest of the states lies in shells that aren't named, such as most elements' outer s, or in no orbital, as between the atoms. Most metals' empty p shells aren't projected on, so their neighbours' counts and shares take in part of that weight.", "The remaining notes are on the crystal's structure and ground state.", "In our tests on compounds of Rh, Ir, Pd, Pt or Au with oxygen or a halogen, the gap in r²SCAN was typically 30 to 50% narrower than HSE06's, which may itself be too wide."], "caution": "The crystal's structure or ground state is in some doubt; see the notes after the results.", "structure": {"cell": {"a": 5.709, "c": 4.616}, "sites": [["K", "2d", "1/3", "2/3", 0.2835], ["Pd", "1a", 0, 0, 0], ["F", "6i", 0.1627, 0.8373, 0.7736]], "relaxed_in": "r²SCAN", "starting_structure": "a calculated one from the Materials Project"}, "values": {"filled_shells": {"K 3p": {"electrons_per_atom": 6.0, "centre_eV": -10.17, "lower_mark_eV": -10.3, "upper_mark_eV": -10.1}, "Pd 4d": {"electrons_per_atom": 7.6, "centre_eV": -3.29, "lower_mark_eV": -5.5, "upper_mark_eV": -0.2}, "F 2p": {"electrons_per_atom": 5.6, "centre_eV": -2.45, "lower_mark_eV": -4.8, "upper_mark_eV": -0.9}}, "shares_within_0.3_eV_of_the_valence_band_top_percent": {"F 2p": 55, "Pd 4d": 43, "the rest": 2}, "shares_within_0.3_eV_of_the_conduction_band_bottom_percent": {"Pd 4d": 50, "F 2p": 45, "the rest": 5}, "shares_of_the_highest_filled_state_percent": {"F 2p": 58, "Pd 4d": 41, "the rest": 2}, "shares_of_the_lowest_empty_state_percent": {"Pd 4d": 52, "F 2p": 42, "the rest": 6}}, "ground_state": {"method": "r²SCAN", "program": "our DFT code", "energy_above_hull_meV_per_atom": 0, "magnetic_order": "none"}, "notes_on_the_results": {"notes": ["The highest energy at which K 3p holds most of the states is −10.07 eV, and the next band begins 4.35 eV above that.", "The remaining notes are on the crystal's structure and ground state.", "Learned potentials relaxed some other structures of this formula and put them higher, and DFT didn't calculate them, so one may still be lower."]}, "run_times": {"this_property": ["Our DFT code, r²SCAN single point with density of states (9 atoms, 150 k-points, 1,452-point k-mesh for the density of states): 5 s on 16 vCPUs (AMD EPYC)."]}}